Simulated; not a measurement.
{"formula": "Li2AgCrCl6", "space_group": "R3", "property": "magnetic ground state among collinear orders", "method": {"name": "r²SCAN+U (U = 1 eV on Cr)", "program": "dft", "known_error": "On oxides and halides with a U in our tests, it told rightly whether a magnet has a net moment or is an antiferromagnet in 158 of 184, missed measured ordered moments by 0.3 μB on average, and gave an order to 10 of 11 that really have none. Its competing phases and elements may have used any of our builds. Put on one zero, their energies agreed within 0.13 meV per atom in nine of ten, but about one magnetic run in fifty ended in another state."}, "notes": ["The moments are spins alone, and a site's is that within a sphere whose radius is about 0.4 of its atom's shortest bond.", "In our tests on five chlorides and bromides, the gap in r²SCAN with a U was up to 1.5 eV too narrow."], "caution": "Some of these results are doubtful; see the notes after them.", "values": {"magnetic_order": "ferromagnetic", "kind_of_order_is_decided_in_this_method": true, "net_moment_μB_per_formula_unit": 3.0, "magnetisation_T": 0.17, "site_moments_μB": {"Cr": 2.77}, "list_of_orders": [{"order": "parallel spins", "energy_meV_per_magnetic_atom": 0}, {"order": "spins opposed in 2/3 of the Cr–Cr pairs at 6.34 Å and 1/3 at 6.89 Å", "energy_meV_per_magnetic_atom": 0.9}, {"order": "spins opposed in 1/3 of the Cr–Cr pairs at 6.34 Å and 2/3 at 6.89 Å", "energy_meV_per_magnetic_atom": 1.2}, {"order": "spins opposed in none of the Cr–Cr pairs at 6.34 Å and all at 6.89 Å", "energy_meV_per_magnetic_atom": 1.3}]}, "structure": {"cell": {"a": 6.338, "c": 17.503}, "sites": [["Li", "3a", 0, 0, 0], ["Li", "3a", 0, 0, 0.4836], ["Ag", "3a", 0, 0, 0.1905], ["Cr", "3a", 0, 0, 0.6759], ["Cl", "9b", 0.0098, 0.318, 0.7508], ["Cl", "9b", 0.0211, 0.7143, 0.5939]], "relaxed_in": "r²SCAN+U (U = 1 eV on Cr)", "starting_structure": "a calculated one from the Alexandria database"}, "ground_state": {"method": "r²SCAN+U", "program": "dft", "energy_above_hull_meV_per_atom": 20}, "notes_on_the_results": {"notes": ["By their coarse meshes of k-points, the list's energies can be several meV off.", "This is the lowest state found from six collinear starts. The list's distances and energies, per Cr, are from rougher runs with fewer k-points, on the structure relaxed from parallel spins. With the full k-points, and relaxed only where that promised a gain, the best other state lies 0.9 meV per Cr higher. The list leaves out further states, from +1.5 up."]}}